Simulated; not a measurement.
{"formula": "La3Ni9Si2", "space_group": "Immm", "property": "orbital make-up of the electronic states", "method": {"name": "r²SCAN, with Löwdin's projections of the states", "program": "our DFT code", "known_error": "In our tests on 61 crystals, our DFT code and VASP agreed within 0.05 eV on a centre and 1 point on a share nine times in ten, but another choice of orbitals often changes a share by 10 to 60% of itself, and typically moves a centre by 0.1 eV, or by 0.3 for an early metal's d and 0.7 for a metal's p."}, "notes": ["Our DFT code projects the states on free atoms' orbitals, made orthogonal by Löwdin's method, and our own script averages over energy, so counts and shares are approximate.", "A shell's centre is the mean energy of the middle 80% of its filled states, over all its element's atoms, and its marks are the means around their 10% and 90% points. Its count includes its share of the bonds, so a formally empty shell has one too.", "Energies are from the Fermi level, and states are counted down to −12 eV, or −17 for La 5d and Si 3p. A shell may have gaps between its marks, so its centre is a mean and needn't be a level. Weight in a distant band can pull a mark far out, and the centre too.", "Densities of states are of both spins, and are converged to about 5%, except beside narrow peaks and in dips. Those at the Fermi level are averaged over about 0.1 eV, so beside a steep edge they take in its tail.", "The rest of the states lies in shells that aren't named, such as most elements' outer s, or in no orbital, as between the atoms. Most metals' empty p shells aren't projected on, so their neighbours' counts and shares take in part of that weight.", "The d shell of La is wide enough to take in part of the neighbours' states, so its weight in the filled states and at the Fermi level can be too high.", "The f shell of La is empty in the free atom, so its count is mixed in from other states, and its weight in the filled states and at the Fermi level depends much on the projection."], "structure": {"cell": {"a": 3.905, "b": 9.665, "c": 11.907}, "sites": [["La", "2a", 0, 0, 0], ["La", "4i", 0, 0, 0.3056], ["Ni", "2d", 0.5, 0, 0.5], ["Ni", "8l", 0, 0.2817, 0.1031], ["Ni", "8l", 0, 0.3004, 0.3065], ["Si", "4h", 0, 0.2297, 0.5]], "relaxed_in": "r²SCAN", "starting_structure": "a calculated one from the Alexandria database"}, "values": {"filled_shells": {"La 5d": {"electrons_per_atom": 2.3, "centre_eV": -2.69, "lower_mark_eV": -5.9, "upper_mark_eV": -0.6}, "La 4f": {"electrons_per_atom": 0.2, "centre_eV": -1.86, "lower_mark_eV": -3.8, "upper_mark_eV": -0.4}, "Ni 3d": {"electrons_per_atom": 8.9, "centre_eV": -1.98, "lower_mark_eV": -3.5, "upper_mark_eV": -0.7}, "Si 3p": {"electrons_per_atom": 3.1, "centre_eV": -4.04, "lower_mark_eV": -6.0, "upper_mark_eV": -1.1}}, "states_at_the_fermi_level_per_eV_per_atom": 0.63, "mean_states_per_eV_per_atom_in_ranges_from_the_fermi_level": {"−1.5 to 0 eV": 1.6, "−0.3 to 0 eV": 0.66, "0 to 0.3 eV": 0.56, "0 to 1.5 eV": 0.68}, "shares_at_the_fermi_level_percent": {"Ni 3d": 58, "La 5d": 16, "Si 3p": 10, "La 4f": 2, "the rest": 14}, "states_at_the_fermi_level_per_eV_per_atom_of_its_element": {"La 5d": 0.49, "La 4f": 0.06, "Ni 3d": 0.57, "Si 3p": 0.44}}, "ground_state": {"method": "r²SCAN", "program": "our DFT code", "energy_above_hull_meV_per_atom": 94, "magnetic_order": "none"}, "notes_on_the_results": {"notes": ["Within 1.5 eV of the Fermi level the density of states, per eV and atom and averaged over about 0.1 eV, is highest (2.63) at −1.15 eV. Within 1.5 eV of the Fermi level it is lowest (0.52) at +0.15 eV."]}, "run_times": {"this_property": ["Our DFT code, r²SCAN single point with density of states (14 atoms, 10×10×10 k-mesh, 18×18×18 k-mesh for the density of states): 5.0 min on 16 vCPUs (Intel Xeon)."]}}